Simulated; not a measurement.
{"formula": "SrAl12O19", "space_group": "P6_3mc", "property": "large polarons", "method": {"name": "r²SCAN, by Fröhlich's model and Feynman's solution of it, from the band masses, the Born charges and the vibrations at Γ", "program": "dft", "known_error": "In our tests on six simple semiconductors and halides, the electrons' coupling lay within 20% of the value that follows from measurements in five (listed by Devreese, arXiv:cond-mat/0004497) and was half of it in CuCl (whose measured phonon we took from memory), and holes, edges of d or f bands and compounds of Pb, Bi or Po weren't tested."}, "notes": ["Masses are in electron masses, at the polar phonons' energy from each band edge, and α is the Fröhlich coupling. The model leaves out short-range forces, which can trap a carrier whatever its α.", "The remaining notes are on the crystal's structure and ground state.", "The gap in r²SCAN is typically 20 to 30% too narrow, by our tests."], "structure": {"cell": {"a": 5.567, "c": 22.023}, "sites": [["Sr", "2b", "1/3", "2/3", 0.0002], ["Al", "2a", 0, 0, 0.0132], ["Al", "2a", 0, 0, 0.2527], ["Al", "2b", "1/3", "2/3", 0.2807], ["Al", "2b", "1/3", "2/3", 0.4433], ["Al", "2b", "1/3", "2/3", 0.5621], ["Al", "2b", "1/3", "2/3", 0.7245], ["Al", "6c", 0.1676, 0.8324, 0.8612], ["Al", "6c", 0.1693, 0.8307, 0.1445], ["O", "2a", 0, 0, 0.1027], ["O", "2a", 0, 0, 0.3989], ["O", "2b", "1/3", "2/3", 0.1981], ["O", "2b", "1/3", "2/3", 0.8068], ["O", "6c", 0.1546, 0.8454, 0.7001], ["O", "6c", 0.1555, 0.8445, 0.3035], ["O", "6c", 0.1809, 0.8191, 0.5036], ["O", "6c", 0.4976, 0.5024, 0.1047], ["O", "6c", 0.4979, 0.5021, 0.9007]], "relaxed_in": "r²SCAN", "starting_structure": "a calculated one from the Alexandria database"}, "values": {"electron_frohlich_coupling": 1.98, "electron_polaron_binding_meV": 179, "electron_polaron_mass_m_e": 0.7, "hole_frohlich_coupling": null, "hole_polaron_binding_meV": null, "hole_polaron_mass_m_e": null, "mean_longitudinal_polar_phonon_meV": 88}, "ground_state": {"method": "r²SCAN", "program": "dft", "energy_above_hull_meV_per_atom": 0, "magnetic_order": "none"}, "notes_on_the_results": {"notes": ["ε∞ is 3.08 and ε₀ is 10.7, and 1/ε∞ − 1/ε₀, as a mean over directions, is 0.230. The longitudinal polar modes that screen most lie between 51 and 113 meV.", "Electrons, at Γ: the conductivity mass is 0.48, and α uses ⟨√m⟩² = 0.45. Summed over the polar modes, α is 1.98, and with a mean phonon of 88 meV the length √(ħ/2mω) is 9.8 Å. The polaron is bound by 179 meV, and its mass is 0.70.", "Holes, at Γ: by our interpolation, one of their bands is flat, or curves the other way, in some direction, so no mass is given, and the model isn't applied.", "Each band within 0.12 eV of an edge is calculated out to 0.4 Å⁻¹ from it, and interpolated smoothly between the calculated directions. The conductivity mass is from the carriers' mean squared speed in those bands, by Boltzmann's weights. Their kT is set to two fifths of the phonons' energy, so that a parabolic band's current would be carried at that energy.", "For the coupling and the range of masses, a band is taken as a parabola in each direction, which understates α and the polaron's mass where it flattens further out. Where it doesn't reach the phonons' energy, the parabola is fitted where it comes nearest to that, and is rough. In the coupling, a split-off band counts by its Boltzmann factor at 300 K, or is left out if it's over 0.04 eV away and flat in some direction. A polaron's mass is the conductivity mass times the factor that Feynman's whole solution gives for the ellipsoid that best fits its band."]}, "run_times": {"this_property": ["r²SCAN DFPT Γ-point phonons, permittivity and Born charges with their ground state (64 atoms, 16 k-points, further k-points of its own for the field's response): 2.2 min on 16 vCPUs (AMD EPYC).", "r²SCAN single point with band energies (64 atoms, 16 k-points, bands at 42 k-points): 23 s on 16 vCPUs (AMD EPYC).", "r²SCAN single point with band energies (64 atoms, 16 k-points, bands at 169 k-points): 4.0 min on 16 vCPUs (Intel Xeon).", "Together these used 1.7 vCPU-hours."]}}